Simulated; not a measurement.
{"formula": "ErZnSn2", "space_group": "P4/nmm", "property": "relaxed structure and formation energy", "method": {"name": "r²SCAN", "program": "our DFT code", "known_error": "On compounds of trivalent lanthanides with 4f in the core in our tests, it missed measured volumes by 1.5% and five formation enthalpies by 0.1 eV per atom on average. Its competing phases and elements may have used one too. Put on one zero, their energies agreed within 0.13 meV per atom in nine of ten, but about one magnetic run in fifty ended in another state."}, "notes": ["A learned potential took the relaxation's first steps, and DFT finished it. No distortion of lower symmetry was looked for, except any that an order of spins or orbitals brings, so the crystal may be unstable against one.", "The values with spin–orbit coupling rest on a further run, with no atom moved. All the others leave it out. The coupling's change in the states at the Fermi level is from a coarse mesh of k-points, which in our tests left it up to 0.06 per eV per atom off.", "The hull is built from a list of measured and predicted phases of these elements, in the same method. Most of those were relaxed by a learned potential and then loosely by DFT, which in a few left the potential's cell as it was.", "The states at the Fermi level are averaged over about 0.1 eV.", "A label such as Sn1 counts that element's sites, in the structure's order.", "Our list of phases has no other structure of this formula, so none was compared.", "Er is calculated as trivalent, with its 4f electrons held in the core, so their moment and levels are left out. Its PAW file is pslibrary's, regenerated with an added f projector that was set by agreement with VASP.", "Holding 4f in the core leaves false steps in formation energy from one lanthanide to the next. The energy above the hull mostly cancels these steps. r²SCAN puts grey tin, the reference for Sn, about 0.1 eV per atom too far below white tin, the metal (against the real difference in Mehl et al., arXiv:2010.07168). So a metal's formation energy can be about 0.1 eV too high for each Sn atom, as our fit to measured intermetallics also finds, with a wide scatter. That changes its energy above the hull only where elemental Sn is a competing phase. A frozen 4f shell overstates the lanthanides' contraction. In our r²SCAN tests against measured cells, insulators' volumes were typically 2% too large with Pr or Nd and 1 to 2% too small with Dy to Tm, against 0.5% too large with Y, La or Lu.", "Its values with spin–orbit coupling are our DFT code's without it, plus the changes that VASP finds in r²SCAN, since our DFT code can't add it with our PAW files that hold 4f electrons in the core."], "values": {"formation_energy_eV_per_atom": -0.453, "energy_above_hull_meV_per_atom": 31, "band_gap_eV": 0.0, "states_at_fermi_level_per_eV_per_atom": 0.38, "unenhanced_sommerfeld_coefficient_mJ_per_K2_per_mol_of_atoms": 0.91, "density_g_per_cm3": 8.6, "volume_Å3_per_atom": 22.68, "magnetic_order_without_4f_moments": "none", "formation_energy_with_spin_orbit_eV_per_atom": -0.453, "band_gap_with_spin_orbit_eV": 0.0, "states_at_fermi_level_with_spin_orbit_per_eV_per_atom": 0.39, "dimensions_of_bonding": 3, "is_polar": false, "nearest_neighbours_Å": {"Zn–Sn": 2.79, "Sn–Sn": 3.05, "Er–Sn": 3.12}, "neighbours": {"Er": "8 Sn (4 at 3.12 and 4 at 3.26 Å) and 4 Zn at 3.25 Å [distorted cuboctahedron]", "Zn": "4 Sn at 2.79 Å, 4 Zn at 3.05 Å and 4 Er at 3.25 Å", "Sn1": "4 Sn at 3.05 Å and 4 Er at 3.26 Å", "Sn2": "4 Zn at 2.79 Å and 4 Er at 3.12 Å"}, "lowest_mixture_of_other_formulas": [{"formula": "ErZnSn", "space_group": "P6_3/mmc", "share_of_atoms": 0.75, "formation_energy_eV_per_atom": -0.645, "structure_is_from": "the Materials Project"}, {"formula": "Sn", "share_of_atoms": 0.25}], "energy_above_that_mixture_meV_per_atom": 31}, "structure": {"origin_choice": 2, "cell": {"a": 4.309, "c": 9.774}, "sites": [["Er", "2c", 0.25, 0.25, 0.2494], ["Zn", "2a", 0.75, 0.25, 0], ["Sn", "2b", 0.75, 0.25, 0.5], ["Sn", "2c", 0.25, 0.25, 0.819]], "relaxed_in": "r²SCAN", "before_relaxation": {"source": "a calculated one from the Open Quantum Materials Database", "space_group": "P4/nmm", "origin_choice": 2, "cell": {"a": 4.349, "c": 9.74}, "sites": [["Er", "2c", 0.25, 0.25, 0.2489], ["Zn", "2a", 0.75, 0.25, 0], ["Sn", "2b", 0.75, 0.25, 0.5], ["Sn", "2c", 0.25, 0.25, 0.8124]]}}, "notes_on_the_results": {"notes": ["The formation energy is relative to hcp Er (taken without spin, though weak 5d moments would lower it by about 20 meV per atom), hcp Zn and grey Sn.", "The relaxed crystal is itself among the listed phases, one built by analogy.", "No lower state came from starting with parallel spins."]}, "run_times": {"relaxation_and_ground_state": ["The learned potential PET-OMat, first guess at the structure, which DFT may not use (8 atoms): 13 s on 4 vCPUs (Intel Xeon).", "Our DFT code, r²SCAN single point, 5 runs (8 atoms): from 7 s (192 k-points, light settings) to 17 s (486 k-points) on 4 vCPUs (AMD EPYC), summing to 61 s.", "Our DFT code, r²SCAN relaxation (8 atoms, 216 k-points, 6 steps): 25 s on 4 vCPUs (AMD EPYC).", "Our DFT code, r²SCAN relaxation (8 atoms, 486 k-points, 5 steps): 11 s on 16 vCPUs (AMD EPYC).", "Our DFT code, r²SCAN single point with band energies (8 atoms, 256 k-points, bands at 126 k-points): 24 s on 4 vCPUs (AMD EPYC)."]}}